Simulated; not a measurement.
{"film": "amorphous In–Ga oxide (In:Ga = 1:2)", "defect": "one H in an oxygen vacancy", "series": "Single H atoms in oxygen vacancies in amorphous In–Ga oxide (In:Ga = 1:2), from site to site", "method": "Plane-wave PAW DFT in our DFT code, at the one k-point (¼, ¼, ¼) and at the film's own fixed lattice. r²SCAN found the structures, with the middle of a smooth cutoff at 330 eV in the searches and then at 540 eV. HSE06, DD-PBE0 and HISS are single points at those structures, at 510 eV. DD-PBE0 has 1/ε∞ = 0.284 of exact exchange, by the film's calculated ε∞, and HISS is a double range-separated hybrid. An even number of electrons was relaxed without spin, and then tested for a lower magnetic state in r²SCAN, but in the hybrids only at saddles with a narrow gap. \"HSE06, relaxed\" is no single point, but has each structure converged again in HSE06. At each charge DFT relaxed starting structures about the site, and for a full shell that stayed there a learned potential proposed more. The lowest form at the site was taken, which needn't be the lowest in the cell. Where hops were searched, it then settled, step by step, into any lower minimum that it reaches with its electrons kept, either over less than 0.2 eV or, if that minimum is no hop away, by a way no higher than its lowest hop. Values are for the settled form unless they say otherwise. Only forms with the H on metal were searched, and a hydroxyl beside trapped electrons may lie lower. Further electrons count as the defect's if a metal within 4.2 Å of the H has a good share of them, so their trap may be a new bond beside it. Some starts at −1 moved metals or an O by 1 to 3 Å to make room for one, and how fast such a form arises is unknown. The learned potential followed up only the first round of those starts, and only where that gave a new or lower form. A formation energy has the Fermi level at the conduction edge, counts O from ½O₂ and H from ½H₂ at rest, and has Kumagai and Oba's correction for a charge's images. A level (q/q′) is the Fermi level at which those charges tie. Levels are counted from the same method's conduction edge in the perfect cell, with its atoms at rest, so a negative one is in the gap and a positive one in the band. That edge is at Γ, from a 2×2×2 mesh. Electrons that spread over more than a quarter of the atoms are the band's, and give no value. Atoms' shares and charges, lengths and harmonic wavenumbers are r²SCAN's. A free energy adds the ideal gas and three modes for each atom that comes or goes, and no other change in the film's vibrations or edges. To see whether the glass itself had relaxed, each full shell's form was undone, with any missing O put back in the best of up to 25 holes. A form one hop away wasn't, and may include such a gain. It's the end of one of the lowest few hops, and others may end lower. In, Ga and Zn count as bonded to O within 2.65, 2.35 and 2.5 Å, and to H within 2.45, 2.2 and 2.25. A bond to O is broken or made if it passes that by 0.15 Å on both sides. Coordinates are in Å from the O, the vacant site, the H or the middle of two H.", "film's_making": "The film is modelled by 8 cubic, periodic and stoichiometric cells of 180 atoms, with no surface and no hydrogen of their own. A learned potential cooled each from a melt, at 10 K/ps from 1,900 to 700 K, at no pressure. r²SCAN relaxed the cells to zero pressure, though a cube keeps a shear stress of about 1 GPa, and aged them: it put a vacancy (neutral, and +2) or a proton at each O, or a hydride beside each metal atom, relaxed, undid that and relaxed again, and kept any form that was over 0.04 eV lower with no O–O or metal–metal bond. A wider search can still find lower ones. A sputtered or ALD film isn't made so, and its structure may differ.", "known_errors": "At 34 sites r²SCAN's search was repeated with twice the effort and another seed. Of their 60 forms, 49 kept their energy within 0.05 eV. Seven came out lower, by up to 0.4 eV (about 30% of r²SCAN's gap), and four higher, by up to 0.75. Forms in five compositions were relaxed again in cells eight times as large, in r²SCAN at the lower cutoff and with no new search. Some bare vacancies then gave their electrons to the band, and fell by 0.4 to 1.5 eV (30% of r²SCAN's gap or more), so the small cell can hold forms that a film wouldn't. They were all three neutral ones whose filled level lay within 0.3 eV of the conduction edge, three of 13 from there to 0.7, and seven of nine at +1 within 0.6, but none of 13 deeper forms. With electrons kept at the defect, 39 levels moved by 0.05 eV (root mean square; 4% of that gap), and 81 formation energies by 0.06, but 20 others, in which more than five atoms move over 0.5 Å, by 0.18 (15%). At the same structures, 16 r²SCAN levels differed in VASP by 0.04 eV, and 40 formation energies by 0.07 (root mean squares; 3 and 5% of the gap). From each method's conduction edge, 29 levels lay on average 0.57 eV higher in r²SCAN than in the RPA with G₀W₀'s edge, and 0.40 higher in HSE06 (19 and 14% of G₀W₀'s gap). DD-PBE0's and HISS's differed from the RPA's by 2 and 5% of it (root mean squares), though their gaps are 17% wider. Those tests were made before starts that rearrange the film were added at −1. With about twice the starts, that form's energy then stayed within 0.05 eV at 11 of 16 sites, fell at two, by up to 0.7 eV (about half of r²SCAN's gap), and rose at three, by up to 0.5. In cells eight times as large, 20 forms with two electrons trapped beside one H were relaxed again too. Five of the nine whose filled level lay over r²SCAN's conduction edge or within 0.3 eV of it gave them to the band, but none of 11 deeper ones. With their electrons kept, their levels moved by 0.05 eV (root mean square; 3% of r²SCAN's gap). ", "lab_check": "We found no measured thermodynamic level or formation energy of this defect in an amorphous film, so those and their trends with composition are unchecked. In crystalline ZnO, r²SCAN makes H on an O site a shallow donor, as is observed. Five of hydrogen's harmonic wavenumbers in crystalline ZnO and In₂O₃ were 5.3% from measured ones in r²SCAN (root mean square, with the stretches' anharmonicity taken out), which just misses our bar of 5%. This defect's two were 8% low and 5% high. HSE06's gap of amorphous InGaZnO₄ is 21% under measured ones, and DD-PBE0's and HISS's are 8 to 9% over.", "cell": {"atoms": "In24 Ga48 O108", "side_Å": 13.1, "film's_density_g/cm³": 5.82}, "site": "cell 4, site 93 (InGa3), an O that was chosen at random, apart from its cell's others, but its defect then led to a lower form of the cell, in which it needn't be a typical one", "that_O_in_the_perfect_film": {"its_metals_(and_how_many_O_each_has)": "Ga at 1.94 Å (5 O), Ga at 1.94 Å (5 O), Ga at 1.97 Å (5 O), In at 2.13 Å (5 O)", "Bader_charge_e": -1.34, "electron's_potential_energy_over_the_mean_at_O_eV": -0.01, "atoms_within_3.5_Å_xyz": "O 0.00 0.00 0.00; Ga -0.45 0.92 1.64; Ga 1.14 -0.03 -1.57; Ga 0.78 -1.63 0.78; In -1.81 0.30 -1.10; O 0.84 -1.94 -1.22; O 0.10 -0.70 2.43; O -2.18 0.94 0.95; O -0.25 0.80 -2.54; O 1.09 1.93 1.76; O 2.58 0.92 -0.84; O 2.50 -1.10 1.13; O -2.22 -1.83 -1.41; O -1.20 2.93 -1.15; In 2.98 1.14 1.28; Ga -0.63 -2.73 -2.01"}, "cell's_gap_eV": {"r²SCAN": 1.91, "HSE06": 2.94, "DD-PBE0": 3.97, "HISS": 3.89, "HSE06, relaxed": 2.98}, "calculated_static_permittivity_in_the_correction": 12.8, "charges": [{"charge": "+1", "starting_structures": "27", "hydrogen_is": "H on metal", "hydrogen": [{"nearest_O_Å": 2.431, "its_metals": "Ga at 1.70 Å (4 O), Ga at 1.90 Å (4 O), In at 2.38 Å (4 O)", "Bader_charge_e": -0.51}], "from_the_chosen_site_Å": 0.84, "film's_change": {"furthest_move": "O by 0.69 Å", "move_over_0.5_Å": "1 O", "bonds_made": "1 In–O"}, "atoms_within_3.5_Å_xyz": "H 0.00 0.00 0.00; Ga -0.55 0.12 1.61; Ga 1.00 -0.69 -1.47; In -2.02 -0.55 -1.14; O -2.26 -0.06 0.89; O -0.44 0.01 -2.44; O 0.27 -2.37 -0.89; O 2.45 0.20 -0.75; O 1.09 0.84 2.19; O -0.10 -1.61 2.20; O -1.37 2.22 -1.20; Ga 0.76 -2.67 0.93; In 3.00 0.29 1.34; O 2.42 -1.97 1.07; O -0.48 3.02 1.35; Ga -0.02 3.33 -0.41; Ga -0.20 1.85 -2.86", "H's_wavenumbers_cm⁻¹": [1583, 912, 746], "formation_energy_eV": {"r²SCAN": 3.1, "HSE06": 3.09, "DD-PBE0": 3.54, "HISS": 3.62, "HSE06, relaxed": 3.13}, "of_which_the_images'_correction_in_r²SCAN_eV": 0.13, "to_add_for_a_free_energy_eV": {"for its O, against 0.2 bar of O₂": {"100 °C": -0.41}, "for its H, against 0.05 bar of H₂": {"100 °C": 0.32}, "note": "Those two gases can't be in equilibrium together. In H₂, water sets a far lower potential for O, which wasn't calculated."}}, {"charge": "0", "starting_structures": "7, of which 7 gave electrons to the conduction band", "no_form": "r²SCAN found none here, and the hybrids weren't tried."}, {"charge": "−1", "starting_structures": "69, of which 47 gave electrons to the conduction band, 3 trapped their charge elsewhere in the film and 3 went to another place or bonding", "hydrogen_is": "H on metal", "hydrogen": [{"nearest_O_Å": 2.48, "its_metals": "Ga at 1.72 Å (4 O), Ga at 1.75 Å (4 O)", "Bader_charge_e": -0.5}], "trapped_electrons": {"of_the_highest_filled_level": "In with 3 O has 36% (and gains 0.97 e)"}, "from_the_chosen_site_Å": 0.86, "film's_change": {"furthest_move": "O by 0.87 Å", "move_over_0.5_Å": "4 O", "bonds_broken": "2 In–O", "bonds_made": "3 In–O"}, "atoms_within_3.5_Å_xyz": "H 0.00 0.00 0.00; Ga -0.64 0.11 1.59; Ga 0.91 -0.67 -1.33; O 2.37 0.43 -0.61; O 0.16 -2.42 -0.76; O -2.35 -0.03 0.97; O 0.93 0.91 2.21; In -2.27 -0.69 -1.31; O -1.37 2.14 -1.15; O -0.18 -1.58 2.32; O 0.22 0.19 -2.84; Ga 0.64 -2.67 1.03; O 2.30 -1.89 1.09; In 2.87 0.34 1.48; Ga -0.13 3.32 -0.30; O -0.69 3.03 1.45; Ga -0.14 2.00 -2.85", "H's_wavenumbers_cm⁻¹": [1614, 874, 770], "trapped_electrons'_Kohn–Sham_level_eV": {"r²SCAN": 0.18, "HSE06": -0.22, "DD-PBE0": -1.06, "HISS": -0.58, "HSE06, relaxed": -0.49}, "formation_energy_eV": {"r²SCAN": 4.86, "HSE06": 4.57, "DD-PBE0": 4.23, "HISS": 4.7, "HSE06, relaxed": 4.51}, "of_which_the_images'_correction_in_r²SCAN_eV": 0.08, "to_add_for_a_free_energy_eV": {"for its O, against 0.2 bar of O₂": {"100 °C": -0.41}, "for its H, against 0.05 bar of H₂": {"100 °C": 0.32}, "note": "Those two gases can't be in equilibrium together. In H₂, water sets a far lower potential for O, which wasn't calculated."}}], "level_(+1/−1)_from_the_conduction_edge_eV": {"r²SCAN": 0.88, "HSE06": 0.74, "DD-PBE0": 0.34, "HISS": 0.54, "HSE06, relaxed": 0.69}, "stable_charge_at_the_conduction_edge,_before_any_hop": {"r²SCAN": "+1", "HSE06": "+1", "DD-PBE0": "+1", "HISS": "+1", "HSE06, relaxed": "+1"}, "those_methods_agree_on_it": true, "notes": ["Adding this defect and undoing it lowered the cell by 0.41 eV in r²SCAN, so the search began again from the lower cell, in which the chosen O may have moved, and all values are counted from that.", "At charge −1, in r²SCAN and HSE06, the highest filled level lies over the conduction edge or within 0.3 eV of it, so in a larger cell the band may take its electrons."], "note_on_the_runs": "A run of rough relaxations has up to four, with the time of all and the steps of the longest.", "run_times": ["rough r²SCAN relaxations of a search, in our DFT code, 12 runs (180 atoms): 57 to 401 s each on 8 vCPUs (AMD EPYC).", "relaxations with a learned potential, and not DFT, 6 runs (180 atoms): 4 to 11 s each on one shared H100.", "rough r²SCAN relaxations of a search, in our DFT code, 110 runs (180 atoms): 85 to 4,096 s each on 4 vCPUs (AMD EPYC, Intel Xeon).", "r²SCAN relaxation and single point, in our DFT code, 2 runs (180 atoms): 236 to 370 s each on 8 vCPUs (AMD EPYC, Intel Xeon).", "rough r²SCAN relaxations of a search, in our DFT code, 42 runs (180 atoms): 9 to 43 s each on one H100.", "r²SCAN relaxation and single point, in our DFT code, 2 runs (180 atoms): 12 to 13 s each on one H100.", "single points in HSE06, DD-PBE0, HISS, with the search for lower states, in our DFT code, 3 runs (180 atoms): 40 to 73 s each on one H100.", "HSE06 relaxation and single point, in our DFT code, 3 runs (180 atoms): 23 to 35 s each on one H100.", "r²SCAN force constants by finite differences, in our DFT code, 3 runs (180 atoms): 256 to 468 s each on 8 vCPUs (AMD EPYC, AMD EPYC 9755).", "the molecule O₂ in each method, in our DFT code (2 atoms): 44 s on one H200.", "the molecule H₂ in each method, in our DFT code (2 atoms): 43 s on one H200.", "rough r²SCAN relaxations of a search, in our DFT code (180 atoms): 8 s on one H200.", "single points in r²SCAN, HSE06, DD-PBE0, HISS, with the search for lower states, in our DFT code (180 atoms): 136 s on one H100.", "single points in HSE06, with the search for lower states, in our DFT code (180 atoms): 43 s on one H100.", "r²SCAN relaxation and single point, in our DFT code (180 atoms): 12 s on one H200."]}